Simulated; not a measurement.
{"formula": "Ni8Pt2Ge", "space_group": "C2/m", "property": "magnetic ground state among collinear orders", "method": {"name": "r²SCAN", "program": "dft", "known_error": "On metals of V to Ni other than oxides and halides in our tests, it told rightly whether a magnet has a net moment or is an antiferromagnet in 82 of 96, made strong magnets' net moments 14% too large on average, and gave moments to 13 of 22 that have no magnetic order. Its competing phases and elements may have used any of our builds. Put on one zero, their energies agreed within 0.13 meV per atom in nine of ten, but about one magnetic run in fifty ended in another state."}, "notes": ["The moments are spins alone, and a site's is that within a sphere whose radius is about 0.4 of its atom's shortest bond.", "A label such as Ni1 counts that element's sites, in the structure's order.", "The values with spin–orbit coupling rest on a further run, with no atom moved and the spins started along c. All the others leave it out.", "Moments that are too large can reverse the polarisation's sign, as they do in iron.", "In our tests r²SCAN made most magnetic metals' net moments too large, a few by over half. A weak moment can be several times too large, and even a large one may not be real."], "caution": "Some of these results are doubtful; see the notes after them.", "structure": {"cell": {"a": 12.922, "b": 3.627, "c": 5.713, "beta": 106.16}, "sites": [["Ni", "4i", 0.0861, 0, 0.4453], ["Ni", "4i", 0.176, 0, 0.9099], ["Ni", "4i", 0.3675, 0, 0.8268], ["Ni", "4i", 0.4585, 0, 0.2749], ["Pt", "4i", 0.2779, 0, 0.355], ["Ge", "2a", 0, 0, 0]], "relaxed_in": "r²SCAN", "starting_structure": "a calculated one from the Alexandria database"}, "values": {"magnetic_order": "ferromagnetic", "kind_of_order_is_decided_in_this_method": true, "net_moment_μB_per_formula_unit": 4.93, "magnetisation_T": 0.45, "site_moments_μB": {"Ni1": 0.65, "Ni2": 0.65, "Ni3": 0.51, "Ni4": 0.62, "Pt": 0.28}, "spin_polarisation_at_fermi_level_percent": -62, "with_spin_orbit": {"sizes_of_spin_moments_μB": {"Ni": {"from": 0.51, "to": 0.65}, "Pt": 0.27}, "net_spin_moment_μB_per_formula_unit": 4.89}, "without_it_on_the_same_k_points": {"sizes_of_spin_moments_μB": {"Ni": {"from": 0.52, "to": 0.66}, "Pt": 0.28}, "net_spin_moment_μB_per_formula_unit": 5.05}, "list_of_orders": [{"order": "parallel spins", "energy_meV_per_magnetic_atom": 0}, {"order": "spins opposed in none of the Ni1–Ni4 pairs at 2.46 Å, none of the Ni1–Ni1 pairs at 2.47 Å, none of the Ni3–Ni4 pairs at 2.50 Å and all of the Ni2–Ni2 pairs at 2.63 Å (0.1 μB on Pt)", "energy_meV_per_magnetic_atom": 17.1}, {"order": "spins opposed in none of the Ni1–Ni4 pairs at 2.46 Å, none of the Ni1–Ni1 pairs at 2.47 Å, all of the Ni3–Ni4 pairs at 2.50 Å, all of the Ni2–Ni2 pairs at 2.63 Å and none of the Ni1–Pt pairs at 2.67 Å (0.2 to 0.7 μB on Ni)", "energy_meV_per_magnetic_atom": 20}]}, "ground_state": {"method": "r²SCAN", "program": "dft", "energy_above_hull_meV_per_atom": 39}, "notes_on_the_results": {"notes": ["By their coarse meshes of k-points, the list's energies can be several meV off.", "The polarisation is averaged over about 0.1 eV, and is negative since it favours the minority spin.", "This is the lowest state found from 45 collinear starts. The list's distances and energies, per Ni, are from rougher runs with fewer k-points, on the structure relaxed from parallel spins. With the two compared states relaxed and with the full k-points, the best other state lies 15.8 meV per Ni higher. The list leaves out further states, from +21 up."]}}